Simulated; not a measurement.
{"formula": "La2MgTiO6", "space_group": "P2_1/c", "property": "the electronic and static permittivities, Born charges and optical vibrations at Γ", "method": {"name": "the dielectric response, starting from the crystal as relaxed in B3LYP", "program": "our DFT code", "run_in": "B3LYP", "by_quantity": ["birefringence: B3LYP, of the electrons alone, at long wavelengths; in size", "refractive index: B3LYP, of the electrons alone, at long wavelengths"], "in_general": "Perturbation theory gives the electronic permittivity and, except in most magnets, the Born charges. Where it can't take the ground state's functional, another stands in. Harmonic vibrations give the ions' part. Against measurements, r²SCAN's electronic permittivity was typically 5% off (HSE06's 2%), at worst 31% high or 66% low, and the top frequency 3%. Across 120 crystals, r²SCAN's static permittivity was typically 4% off below 20, and 21% above. Our DFT code gives the electrons' response and force constants. A repeat uses VASP. Our own scripts take slopes where runs give only forces or Berry phases, impose symmetry and sum rules, find the modes, and apply Gonze and Lee's formulas.", "caveats": ["Our DFT code calculated the response to a field and the vibrations at Γ by perturbation theory in B3LYP, for the relaxed crystal. The force constants come from a coarser k-mesh than usual, and are corrected by the change that r²SCAN shows between the two. The field's k-mesh was a little too coarse. So the response is corrected by two thirds of the change that r²SCAN shows from that mesh to a converged one, since HSE06's electronic permittivity changed by about that share in our tests."]}, "structure": {"cell": {"a": 5.584, "b": 5.659, "c": 9.691, "beta": 125.12}, "sites": [["La", "4e", 0.257, 0.0389, 0.7494], ["Mg", "2a", 0, 0, 0], ["Ti", "2d", 0.5, 0, 0.5], ["O", "4e", 0.1785, 0.0214, 0.258], ["O", "4e", 0.2611, 0.7033, 0.041], ["O", "4e", 0.3408, 0.2188, 0.0436]], "relaxed_in": "B3LYP", "starting_structure": "a measured one from the Crystallography Open Database"}, "values": {"electronic_permittivity": 4.45, "static_permittivity": 33.3, "refractive_index": 2.109, "birefringence": 0.029, "lowest_optical_vibration_at_Γ_in_cm⁻¹": 85, "highest_vibration_at_Γ_without_the_longitudinal_shift_in_cm⁻¹": 693, "highest_vibration_at_Γ_with_the_longitudinal_shift_in_cm⁻¹": 693}, "notes_on_the_results": {"notes": ["Our DFT code calculated the response to a field and the vibrations at Γ by perturbation theory in B3LYP, for the relaxed crystal. The force constants come from a coarser k-mesh than usual, and are corrected by the change that r²SCAN shows between the two. The field's k-mesh was a little too coarse. So the response is corrected by two thirds of the change that r²SCAN shows from that mesh to a converged one, since HSE06's electronic permittivity changed by about that share in our tests. Uncorrected, its mean is 4.40.", "Electronic permittivity ε∞, with the ions held: 4.43 along b, and from 4.39 to 4.51 in the plane of a and c, with a mean of 4.45. Well below the gap and above the vibrations, the mean gives a refractive index of 2.109, and the birefringence is 0.029.", "Born charges in e, as means over directions: La +4.18, Mg +2.45, Ti +5.06, O1 −2.65 (principal values −3.38, −2.57 and −2.01), O2 −2.63 (principal values −3.30, −2.32 and −2.27), O3 −2.65 (principal values −3.50, −2.34 and −2.11).", "Static permittivity, with the ions free and the cell held: 33.3 along b, and from 32.3 to 34.2 in the plane of a and c, with a mean of 33.3. Of the 28.8 that the ions add to the mean, 6.21 comes from the vibration at 161 cm⁻¹ (kinetic energy 50% O, 35% La and 11% Ti), 6.11 from that at 153 cm⁻¹ (58% O and 30% La) and 5.90 from that at 164 cm⁻¹ (54% O, 32% La and 11% Ti). The lowest vibration that adds 0.1 or more is at 96 cm⁻¹ (87% La and 10% Ti), and adds 0.47. The polar vibrations' mean frequency, weighted by what each adds and taken over inverse squares, is 181 cm⁻¹.", "Optical vibrations at Γ, without the longitudinal shift, run from 85 to 693 cm⁻¹, and number 57. The lowest one's kinetic energy is 94% La, and the highest one's 100% O. With the field that a long polar wave brings, the polar vibrations reach 666 cm⁻¹ at most, so the highest frequency is still the 693 of one that isn't polar."]}, "run_times": {"this_calculation": ["Our DFT code, B3LYP DFPT Γ-point phonons with their ground state (20 atoms, 18 k-points): 21 min on 16 vCPUs (AMD EPYC).", "Our DFT code, r²SCAN DFPT Γ-point phonons with their ground state, 2 runs (20 atoms): 2.5 min (18 k-points) and 5.3 min (36 k-points) on 16 vCPUs (AMD EPYC).", "Our DFT code, B3LYP single point (20 atoms, 12 k-points): 62 s on 16 vCPUs (AMD EPYC).", "Our DFT code, B3LYP DFPT permittivity and Born charges with their ground state (20 atoms, 12 k-points): 3.6 min on 16 vCPUs (AMD EPYC).", "Our DFT code, r²SCAN DFPT permittivity and Born charges with their ground state, 2 runs (20 atoms): 31 s (12 k-points) and 3.7 min (36 k-points, 144-point k-mesh for the field's response in a reduced basis) on 16 vCPUs.", "Together these used 10 vCPU-hours."]}}